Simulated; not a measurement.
{"formula": "W2MoTe6", "space_group": "P3m1", "property": "band gap under pressure", "method": {"name": "r²SCAN+rVV10, from cells of slightly less and more volume with the shape and atoms relaxed, at 0 K", "program": "dft", "known_error": "In our tests of r²SCAN on nine mostly stiff crystals without moments, the gap's dE/d ln V was on average 1.0 eV from the measured one and its dE/dP 7 meV per GPa, though a soft crystal's error per GPa can be many times that."}, "notes": ["Its molecules, chains or layers are only weakly bound to one another, so the modulus, and any slope per GPa, is rough.", "The slopes leave out spin–orbit coupling, which can change them.", "The remaining notes are on the crystal's structure and ground state.", "Without spin–orbit coupling, a narrow gap in r²SCAN+rVV10 of a compound of Sb, Te, Hg or Tl can be too wide as well as too narrow.", "With spin–orbit coupling a gap in r²SCAN+rVV10 is usually too narrow, so it needn't be nearer the real one than the gap without."], "caution": "Some of these results are doubtful; see the notes after them.", "structure": {"cell": {"a": 3.538, "c": 22.046}, "sites": [["W", "1a", 0, 0, 0], ["W", "1b", "1/3", "2/3", 0.3224], ["Mo", "1a", 0, 0, 0.6445], ["Te", "1a", 0, 0, 0.2408], ["Te", "1a", 0, 0, 0.404], ["Te", "1b", "1/3", "2/3", 0.0816], ["Te", "1b", "1/3", "2/3", 0.563], ["Te", "1b", "1/3", "2/3", 0.7259], ["Te", "1b", "1/3", "2/3", 0.9184]], "relaxed_in": "r²SCAN+rVV10", "starting_structure": "a calculated one from the Alexandria database"}, "values": {"gap_slope_with_pressure_meV_per_GPa": null, "gap_slope_with_log_volume_eV": null, "least_direct_gap_slope_with_log_volume_eV": -1.05, "hydrostatic_bulk_modulus_GPa": 29.6}, "ground_state": {"method": "r²SCAN+rVV10", "program": "dft", "energy_above_hull_meV_per_atom": 32, "band_gap_eV": 0.96, "band_gap_with_spin_orbit_eV": 0.73, "magnetic_order": "none"}, "notes_on_the_results": {"notes": ["With 2% less and more volume (steps of 0.02 in ln V), and the shape and atoms relaxed, the pressure changes by +0.66 and −0.52 GPa, which is a bulk modulus of 29.6 GPa. Each 1% of volume changes a by 0.15% and c by 0.70%.", "The r²SCAN+rVV10 gap changes by −29 meV when squeezed and by −22 meV when stretched. Those make no single slope, as the bottom of the conduction bands moves to another k-point when squeezed. The squeezed side alone gives a dE/d ln V of 1.47 eV and the stretched side −1.08, and neither counts as a result.", "The least direct gap changes by +20 meV when squeezed and by −22 meV when stretched, so its dE/d ln V is −1.05 eV and its dE/dP is 35.3 meV per GPa.", "Its elastic constants didn't settle whether the structure is mechanically stable, and these results are for it with its symmetry kept."]}, "run_times": {"this_property": ["r²SCAN+rVV10 relaxation in a fixed cell, 7 runs (9 atoms, 225 k-points): from 9 s (1 step) to 20 s (5 steps) on 16 vCPUs (AMD EPYC), summing to 1.7 min.", "r²SCAN+rVV10 single point with band energies, 3 runs (9 atoms, 144 k-points): from 17 s (bands at 29 k-points) to 18 s (bands at 28 k-points) on 4 vCPUs (AMD EPYC), summing to 52 s.", "Together these used 30 vCPU-minutes."]}}